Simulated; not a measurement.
{"formula": "ThOS", "space_group": "P4/nmm", "property": "electric field gradients and quadrupole couplings", "method": {"name": "r²SCAN", "program": "dft", "known_error": "In our tests on 74 crystals, 83 quadrupole couplings of various elements lay typically 10% from the measured ones, and within 25% four times in five, though small ones can be far off."}, "notes": ["The gradients are for atoms at rest. Vzz is the tensor's principal value of largest size. A coupling is the size of eQVzz/h, for the isotope's tabulated quadrupole moment Q (Stone, IAEA, INDC(NDS)-0833, 2021).", "Spin–orbit coupling is left out, which can move the gradients at and beside Th. In our tests it moved some heavy elements' by next to nothing, and Bi's in Bi₂Se₃ by over half.", "We haven't compared a gradient at Th with measurement, so the known error doesn't cover it.", "The remaining notes are on the crystal's structure and ground state.", "The gap in r²SCAN is typically 20 to 30% too narrow, by our tests.", "With spin–orbit coupling a gap in r²SCAN is usually too narrow, so it needn't be nearer the real one than the gap without."], "values": {"sites": {"Th": {"Vzz_1e21_V_per_m2": 2.36, "asymmetry": 0.0, "isotope": "229Th", "quadrupole_coupling_size_MHz": 178, "highest_NQR_line_MHz": 53.4}, "O": {"Vzz_1e21_V_per_m2": 0.62, "asymmetry": 0.0, "Vzz_axis": "along c", "isotope": "17O", "quadrupole_coupling_size_MHz": 0.385, "highest_NQR_line_MHz": 0.115}, "S": {"Vzz_1e21_V_per_m2": -2.19, "asymmetry": 0.0, "isotope": "33S", "quadrupole_coupling_size_MHz": 3.67, "highest_NQR_line_MHz": 1.84}}}, "structure": {"origin_choice": 2, "cell": {"a": 3.977, "c": 6.772}, "sites": [["Th", "2c", 0.25, 0.25, 0.1995], ["O", "2a", 0.75, 0.25, 0], ["S", "2c", 0.25, 0.25, 0.6393]], "relaxed_in": "r²SCAN", "starting_structure": "a measured one from the Crystallography Open Database"}, "ground_state": {"method": "r²SCAN", "program": "dft", "energy_above_hull_meV_per_atom": 0, "magnetic_order": "none"}, "notes_on_the_results": {"notes": ["By Löwdin's projections, O's p orbital along the axis of Vzz holds 1.62 electrons, and the two across it 1.63 each on average. These counts move charge from anions to cations, so they compare only between sites with like neighbours, and to about 0.03 electron. In our tests an imbalance of under 0.2 electron followed the gradient poorly."]}, "run_times": {"this_property": ["r²SCAN single point with electric field gradients (6 atoms, 384 k-points): 6 s on 4 vCPUs (AMD EPYC).", "r²SCAN single point (6 atoms, 384 k-points): 6 s on 4 vCPUs (AMD EPYC).", "Together these used 48 vCPU-seconds."]}}